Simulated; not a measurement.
{"formula": "Cd(H2PO2)2", "space_group": "C2/c", "property": "electric field gradients and quadrupole couplings", "method": {"name": "r²SCAN+rVV10", "program": "dft", "known_error": "In our tests on 74 crystals, 83 quadrupole couplings of various elements lay typically 10% from the measured ones, and within 25% four times in five, though small ones can be far off."}, "notes": ["The gradients are for atoms at rest. Vzz is the tensor's principal value of largest size. A coupling is the size of eQVzz/h, for the isotope's tabulated quadrupole moment Q (Stone, IAEA, INDC(NDS)-0833, 2021). A site's number counts its element's sites in the structure's order.", "Our tests had no ²H. Where water or a CH₃, NH₃ or NH₄ group turns, a measured coupling is an average, and can be far smaller.", "The remaining notes are on the crystal's structure and ground state.", "The gap in r²SCAN+rVV10 is typically 20 to 30% too narrow, by our tests."], "caution": "Some of these results are doubtful; see the notes after them.", "values": {"sites": {"Cd": {"Vzz_1e21_V_per_m2": -1.51, "asymmetry": 0.96}, "H1": {"Vzz_1e21_V_per_m2": 1.63, "asymmetry": 0.02, "isotope": "2H", "quadrupole_coupling_size_MHz": 0.113, "highest_NQR_line_MHz": 0.085}, "H2": {"Vzz_1e21_V_per_m2": 1.62, "asymmetry": 0.02, "isotope": "2H", "quadrupole_coupling_size_MHz": 0.112, "highest_NQR_line_MHz": 0.085}, "P": {"Vzz_1e21_V_per_m2": 1.44, "asymmetry": 0.91}, "O1": {"Vzz_1e21_V_per_m2": 7.92, "asymmetry": 0.43, "Vzz_axis": "towards a neighbouring P", "isotope": "17O", "quadrupole_coupling_size_MHz": 4.9, "highest_NQR_line_MHz": 1.42}, "O2": {"Vzz_1e21_V_per_m2": 8.78, "asymmetry": 0.32, "Vzz_axis": "towards a neighbouring P", "isotope": "17O", "quadrupole_coupling_size_MHz": 5.43, "highest_NQR_line_MHz": 1.6}}}, "structure": {"cell": {"a": 15.118, "b": 5.468, "c": 6.397, "beta": 103.09}, "sites": [["Cd", "4e", 0, 0.1759, 0.25], ["H", "8f", 0.1706, 0.2114, 0.9423], ["H", "8f", 0.2215, 0.3005, 0.6512], ["P", "8f", 0.1427, 0.3095, 0.734], ["O", "8f", 0.0727, 0.1322, 0.6077], ["O", "8f", 0.1153, 0.4272, 0.246]], "relaxed_in": "r²SCAN+rVV10", "starting_structure": "a measured one from the Crystallography Open Database"}, "ground_state": {"method": "r²SCAN+rVV10", "program": "dft", "energy_above_hull_meV_per_atom": 50, "magnetic_order": "none"}, "notes_on_the_results": {"notes": ["By Löwdin's projections, O1's p orbital along the axis of Vzz holds 1.58 electrons, and the two across it 1.80 each on average; O2's p orbital along the axis of Vzz holds 1.58 electrons, and the two across it 1.79 each on average. These counts move charge from anions to cations, so they compare only between sites with like neighbours, and to about 0.03 electron. In our tests such counts followed large changes of a gradient, but not always those of about 10%.", "Where the asymmetry is near 1, Vzz's sign and axis say little."]}, "run_times": {"this_property": ["r²SCAN+rVV10 single point with electric field gradients (22 atoms, 200 k-points): 9 s on 16 vCPUs (AMD EPYC).", "r²SCAN+rVV10 single point (22 atoms, 200 k-points): 14 s on 16 vCPUs (AMD EPYC).", "Together these used 6.1 vCPU-minutes."]}}